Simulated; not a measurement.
{"formula": "EuPd2Cu3", "space_group": "P6/mmm", "property": "Mössbauer parameters", "of": {"nucleus": "151Eu"}, "method": {"name": "r²SCAN", "program": "dft", "known_error": "In our tests its isomer shifts missed 26 measured ones by 1.3 mm/s on average, of a range of 14."}, "notes": ["The parameters are for atoms at rest. Velocities are for the γ ray of 21.54 keV. The coupling is eQVzz, for the ground level's tabulated quadrupole moment Q of +903 mb (Stone, IAEA, INDC(NDS)-0833, 2021).", "The isomer shift is against EuF₃, from the density at the nucleus by a straight line that is fitted to the measured shifts of 26 sites. It spreads the shifts of Eu(II) about half as widely again as they are measured. For Eu(III) it has held only in oxides and a fluoride. Beside Cl and Br, r²SCAN left that ion partly divalent, and its shift 4 mm/s too low. We haven't compared this nucleus's calculated couplings with measured ones.", "Spin–orbit coupling is left out, which can move the gradients at and beside Eu. In our tests it moved some heavy elements' by next to nothing, and Bi's in Bi₂Se₃ by over half.", "The gradients are those of the magnetic state, whose order, uneven filling of the orbitals or slight distortion can give a site a gradient or an asymmetry that the structure's symmetry forbids.", "In a metal, Eu that is really trivalent or of intermediate valence can come out too nearly divalent, with a shift that is several mm/s too low.", "The remaining notes are on the crystal's structure and ground state.", "r²SCAN puts Eu's filled 4f levels too high, which narrows the gap of a compound of divalent Eu or closes it, and its volume can be 5% too small. It also binds trivalent Eu too weakly, by about 0.6 eV for each Eu atom beyond its usual error, in our test against measurement.", "r²SCAN can choose the wrong magnetic order in a metal."], "caution": "The crystal's structure or ground state is in some doubt; see the notes after the results.", "structure": {"cell": {"a": 5.172, "c": 4.236}, "sites": [["Eu", "1a", 0, 0, 0], ["Pd", "2c", "1/3", "2/3", 0], ["Cu", "3g", 0.5, 0, 0.5]], "relaxed_in": "r²SCAN", "starting_structure": "a calculated one from the Materials Project"}, "values": {"sites": {"Eu": {"isomer_shift_mm_per_s": -5.0, "quadrupole_coupling_mm_per_s": 15.05, "Vzz_1e21_V_per_m2": 12.0, "asymmetry": 0, "Vzz_axis": "along c"}}}, "ground_state": {"method": "r²SCAN", "program": "dft", "energy_above_hull_meV_per_atom": 28, "magnetic_order": "ferromagnetic", "kind_of_order_is_decided_in_this_method": false}, "notes_on_the_results": {"notes": ["No hyperfine field is given, since in our tests at Eu and Gd its contact part was 3 to 8 times the whole measured field.", "The remaining notes are on the crystal's structure and ground state.", "The crystal lies 28 meV per atom above another structure of this formula, one built by analogy with a form of LaCu₃Al₂, in space group Cmmm.", "The magnetic order is undecided, since the lowest states are too close to rank with confidence."]}, "run_times": {"this_property": ["r²SCAN single point with electric field gradients (6 atoms, 4,864 k-points, spin-polarised): 2.0 min on 16 vCPUs (Intel Xeon).", "r²SCAN single point with electric field gradients (6 atoms, 2,160 k-points, spin-polarised): 93 s on 4 vCPUs (Intel Xeon).", "Together these used 38 vCPU-minutes."]}}